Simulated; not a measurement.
{"formula": "PtBi2", "space_group": "Pa-3", "property": "electron–phonon coupling and superconductivity", "method": {"name": "Harmonic phonons and their coupling to the electrons by linear response in PBEsol, with spin–orbit coupling, and then the isotropic Eliashberg equations, with an assumed μ* of 0.13, the conventional value (arXiv:cond-mat/9604124), which we take at the phonons' root mean square energy", "program": "dft", "known_error": "In our tests on 11 heavy superconductors it gave 0.4 to 3.4 times the measured transition temperatures, and typically 0.8 times."}, "notes": ["The mesh of phonons stands for a supercell 12 Å wide. The electrons' smearing of 0.4 eV, with which the phonons were calculated, can hide a weak charge-density wave. For the sums over the Fermi surface, the phonons and their coupling were interpolated onto a much denser mesh.", "With an eighth of the points on the mesh for the Fermi surface, λ comes out within 1%. The full mesh's density of states is within 3% of the converged one. The phonons' own mesh wasn't refined. At q = (0.5, 0, 0) and q = (0.5, 0.5, 0.5) in the reciprocal axes of the cell that is given, where a distortion would double the primitive cell, the phonons are merely interpolated, so an instability there could be missed.", "A transition temperature of zero means that none was found down to 0.1 K.", "It's in PBEsol since we don't run r²SCAN's linear response with spin–orbit coupling.", "The remaining notes are on the crystal's structure and ground state.", "A real form can lie above another if it is made at high pressure or temperature. DFT can also misrank two forms, as r²SCAN puts rutile above anatase, and hcp Co above bcc."], "caution": "Some of these results are doubtful; see the notes after them.", "values": {"electron_phonon_coupling_lambda": 0.14, "lambda_by_the_element_that_moves": {"Pt": 0.04, "Bi": 0.1}, "three_lowest_branches_share_of_lambda_percent": 18, "most_strongly_coupled_share_of_the_zone_that_gives_half_of_lambda_percent": 43, "superconducting_temperature_K": 0.0, "superconducting_temperature_at_other_mu_star_K": {"0.10": 0, "0.16": 0}, "superconducting_temperature_anisotropic_K": 0.0, "sommerfeld_coefficient_with_phonon_enhancement_mJ_per_K2_per_mol_of_formula_units": 1.5, "states_of_both_spins_at_fermi_level_per_eV_per_atom": 0.19, "plasma_energy_eV": 2.1, "root_mean_square_fermi_speed_1e6_m_per_s": 0.49, "coupling_weighted_logarithmic_mean_phonon_energy_meV": 8.5, "coupling_weighted_root_mean_square_phonon_energy_meV": 11, "lambda_times_mean_square_phonon_energy_meV2": 15, "phonon_energy_below_which_half_of_lambda_lies_meV": 8.2, "highest_phonon_energy_meV": 18}, "measured": ["The measured resistivity is 40 μΩ cm, at 300 K, by electrical transport measurements, on a single crystal (Gao et al., arXiv:1609.02626, 2016).", "The measured Sommerfeld coefficient is 2 mJ/K² per mole of formula units, by relaxation calorimetry, on a single crystal (Correa et al., arXiv:2204.02327, 2022).", "A measured resistivity includes scattering by defects, and in a magnet by spins.", "A measured coefficient includes the enhancement of the electrons' mass by phonons and by spin fluctuations.", "Measured: Sommerfeld coefficient 0.667 mJ/(K² mol of atoms) (by relaxation calorimetry, on a single crystal).", "Measured: superconducting temperature 0.15 K (β)."], "structure": {"cell": {"a": 6.734}, "sites": [["Pt", "4a", 0, 0, 0], ["Bi", "8c", 0.3709, 0.3709, 0.3709]], "relaxed_in": "r²SCAN+rVV10", "starting_structure": "a measured one from the Crystallography Open Database"}, "ground_state": {"method": "r²SCAN+rVV10", "program": "dft", "energy_above_hull_meV_per_atom": 7, "magnetic_order": "none"}, "notes_on_the_results": {"notes": ["The values aren't for the structure given, but for the one to which it relaxes again in PBEsol without dispersion forces or spin–orbit coupling, where its volume is 0.6% smaller.", "The density of states is averaged over much less than 0.1 eV, and a mean over that range differs from it.", "The remaining notes are on the crystal's structure and ground state.", "The crystal lies 7 meV per atom above another structure of this formula, one from the Materials Project in space group Pbca.", "Spin–orbit coupling takes the ground state's density of states at the Fermi level from 0.27 to 0.20 per eV per atom."]}, "run_times": {"this_property": ["PBEsol single point, 2 runs (12 atoms): 4 s (32 k-points) and 9 s (432 k-points) on 4 vCPUs (AMD EPYC).", "PBEsol relaxation (12 atoms, 128 k-points, 6 steps): 10 s on 4 vCPUs (AMD EPYC).", "PBEsol+SOC DFPT electron–phonon coupling with its ground state, Boltzmann resistivity and Eliashberg equations (12 atoms, 108 k-points, 4-point q-mesh, 2,048-point fine k- and q-mesh): 49 min on 60 vCPUs (AMD EPYC).", "Together these used 49 vCPU-hours."]}}